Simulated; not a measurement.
{"property": "adsorption energy", "adsorbate": "pyrrole", "adsorbate_name": "pyrrole", "adsorbate_formula": "C4H5N", "surface": "bare C54-TiSi₂(001)", "series": ["Adsorption of aromatic rings on bare C54-TiSi₂(001), changing the ring", "Adsorption of pyrrole on bare silicides and aluminides, changing the compound"], "definition": "The energy of the slab with one adsorbate, less those of the relaxed clean slab and the free adsorbate, so that a negative one means binding. It has no zero-point, thermal or spin–orbit term.", "method": "Plane-wave PAW DFT, with a dipole correction and Gaussian smearing of 0.2 eV, extrapolated to none. r²SCAN+rVV10 relaxed the slabs at a cutoff of 570 eV with a shifted 2×2 mesh, and their energies are single points with a Γ-centred 3×3 mesh. rev-vdW-DF2, vdW-DF2 and optB88-vdW each relaxed the lowest structure and its references again, with no search of its own (so a looser form may be lower in it) and with the slab scaled to its own lattice, at 510 eV (570 for vdW-DF2 and optB88-vdW). The free adsorbate is in a box, at Γ with 0.01 eV of smearing, relaxed from a conformer that the learned potential OrbMol chose. The DFT code's cutoffs are the middle of a smooth edge, and its single points have its search for lower electronic states. The slab's runs have no spin.", "slab": "The slab was cut from the bulk crystal, with 4 atomic layers. The lowest 2 are held at the bulk's places. Its cell has 32 Ti and 64 Si, and one adsorbate on one side, which is 0.64 per nm².", "search": "The learned potential PET-MAD with D3 and another learned potential proposed poses from 240 starts and 64 further moves. DFT took a few steps in 10 trials, and went on to relax 2. The search was for the whole molecule, and didn't look for its reactions, whose products may lie much lower. Starts were put in contact, so a barrier may lie between the gas and a structure here.", "known_errors": "This sort of face wasn't checked against measurements. On others r²SCAN+rVV10 mostly bound small adsorbates too strongly, with mean errors of 23% for atoms, radicals and CO on bare metals, 31% for other molecules there and 41% on bare conducting compounds. Against the RPA on its own structures, on Cu, Ru, Mo and TiN, r²SCAN+rVV10 bound molecules more strongly by 0.42 eV on average (44%, in 38 cases), and atoms and radicals by 0.45 eV (12%, in 17). rev-vdW-DF2 did so by 21% and 13%. In 70 random cases, two searches that were at least as thorough as this one differed by over 0.05 eV in five (by up to 1.2 eV, or about 50%), and in a sixth only one of them found a minimum with the molecule whole. So a lower structure is missed in a few per cent or more. In 25 cases, 1.3 to 2 times the area moved the energy by 0.02 eV on average (1%), and 0.19 at most. On ten metallic faces two more held layers moved CO's and O's energies by 0.06 eV on average (2%), and by 0.13 at most.", "notes": ["This four-layer slab takes a slight (2×1) distortion, which is calculated and not a measured one.", "The energies here count from a higher, metastable form."], "adsorption_energy_eV": {"r²SCAN+rVV10": -1.33, "rev-vdW-DF2": -1.2, "vdW-DF2": null, "optB88-vdW": -1.25}, "why_null": {"vdW-DF2": "The slab doesn't keep its form in that functional, where atoms of the clean one moved by up to 1.0 Å."}, "agreement": "The 3 functionals agree on the sign. They span 0.13 eV, or 10% of r²SCAN+rVV10's value.", "log10_of_the_desorption_rate_per_s": {"about": "Only an estimate, which takes the binding energy for the barrier. Its prefactor of 1e16 per second is assumed, and could be off by two or three powers of ten. Each 0.1 eV of error in the energy is about another, and r²SCAN+rVV10 mostly binds too strongly, so the true rate is probably higher, and may lie outside the range. A reaction may come first.", "150 °C": {"r²SCAN+rVV10": 0, "range_over_the_functionals": [0, 2]}, "300 °C": {"r²SCAN+rVV10": 4, "range_over_the_functionals": [4, 5]}}, "in_r²SCAN+rVV10": {"geometry": {"about": "A bond here is a distance within 0.4 Å of the sum of two covalent radii, or 0.3 Å with H.", "binding": "Its N is bonded to 1 Ti of the surface; 2 of its C are each bonded to 1 Si of the surface.", "bonds_to_the_surface": {"adsorbate N (which had bonds to 2 C and 1 H) to surface Ti": {"ang": [2.24], "bond_index_ICOBI": [0.34]}, "adsorbate C (which had bonds to 1 C, 1 H and 1 N) to surface Si": {"ang": [1.96], "bond_index_ICOBI": [0.75]}, "adsorbate C (which had bonds to 2 C and 1 H) to surface Si": {"ang": [2.02], "bond_index_ICOBI": [0.67]}}, "height_of_its_lowest_C_over_the_outermost_Si_and_Ti_ang": 1.9, "its_most_changed_bonds_free_and_adsorbed_ang": {"C–C": [[1.374, 1.527], [1.418, 1.49], [1.375, 1.336]], "C–N": [[1.369, 1.512], [1.369, 1.44]], "C–H": [[1.078, 1.104], [1.077, 1.101], [1.077, 1.08], [1.078, 1.08]]}, "largest_move_in_the_slab_but_for_H_ang": {"Si": 0.25}, "shortest_distance_to_its_periodic_images_ang": 8.72}, "parts_of_the_energy_eV": {"straining_the_slab": 0.34, "straining_the_adsorbate": 3.38, "joining_the_two_in_those_shapes": -5.05}, "rVV10's_term_within_the_whole_eV": -0.41, "bader_charges_e": {"net_on_the_adsorbate's_atoms": -1.32, "at_its_closest_bonds_before_and_after": {"adsorbate N (which had bonds to 2 C and 1 H)": [-1.3, -1.15], "surface Ti": [1.23, 1.34], "adsorbate C (which had bonds to 1 C, 1 H and 1 N)": [0.39, -0.33], "adsorbate C (which had bonds to 2 C and 1 H)": [-0.02, -0.55]}}, "dipole_of_the_free_adsorbate_debye": 1.89, "work_function_clean_and_covered_eV": [3.84, 3.5], "d_band_centre_of_the_clean_site_from_the_fermi_level_eV": {"Ti": 0.96}, "other_relaxed_structures": [{"binding": "1 of its C is bonded to 1 Ti of the surface; 2 of its C are each bonded to 1 Si of the surface.", "closest_bonds": ["adsorbate C (which had bonds to 2 C and 1 H) to surface Ti, 2.40 Å", "adsorbate C (which had bonds to 2 C and 1 H) to surface Si, 1.97 Å"], "energy_from_the_same_zero_eV": -1.14}], "structure": {"about": "In Å, from the slab's nearest atom, with z along the outward normal.", "cell_ang": [[12.547, 0.0, 0.0], [-1.763, 12.492, 0.0], [0.0, 0.0, 27.0]], "adsorbate": ["C -0.33 2.21 1.83", "C -1.38 2.62 2.81", "C -2.32 1.68 2.88", "N -1.98 0.57 2.02", "C -0.50 0.70 1.76", "H 0.68 2.52 2.12", "H -1.44 3.60 3.28", "H -3.28 1.69 3.37", "H -2.22 -0.34 2.42", "H 0.04 0.19 2.57"], "nearest_atoms_of_the_slab": ["Si 0.00 0.00 0.00", "Si -0.84 2.95 0.02", "Ti -2.78 0.59 -0.07", "Ti 1.83 2.35 -0.17", "Si -1.72 -2.01 -0.14", "Si 0.81 4.93 -0.14", "Si -3.35 3.12 -0.18", "Si -4.61 -1.35 -0.11", "Si 2.49 -0.16 -0.15", "Ti -1.87 5.40 -0.20"]}}, "as_the_other_functionals_relaxed_it": {"rev-vdW-DF2": {"lattice_longer_by_percent": 0.6, "bond_from_its_N_to_Ti_ang": 2.25}, "optB88-vdW": {"lattice_longer_by_percent": 1.0, "bond_from_its_N_to_Ti_ang": 2.25}}, "orbital_levels_from_the_vacuum_eV": {"about": "An empty level within 1.2 eV of the vacuum is left out.", "r²SCAN+rVV10": {"free_adsorbate": {"highest_filled": -5.29}}}, "runs_below": "They are those on the slab with its adsorbate, and any that ran out of memory. The references' had like inputs, and are left out with their warnings. The first steps were stopped after six on purpose, which the DFT code can call a failure.", "run_times": ["relaxations with a learned potential, and not DFT (106 atoms): 23 s on one shared H100.", "search for poses with the learned potential PET-MAD-S 1.6.0 and D3 (106 atoms): 972 s on 16 vCPUs (Intel Xeon).", "r²SCAN+rVV10 first steps from several poses in the DFT code, 3 runs (106 atoms): 699 to 3,060 s each on 8 vCPUs (AMD EPYC, Intel Xeon).", "r²SCAN+rVV10 relaxation (106 atoms): 172 s on 8 vCPUs (AMD EPYC).", "r²SCAN+rVV10 single point, 2 runs (106 atoms): 648 to 1,080 s each on 16 vCPUs (Intel Xeon).", "rev-vdW-DF2 relaxation (106 atoms): 1,014 s on 8 vCPUs (Intel Xeon).", "rev-vdW-DF2 single point (106 atoms): 57 s on 16 vCPUs (AMD EPYC).", "vdW-DF2 relaxation (106 atoms): 554 s on 8 vCPUs (AMD EPYC).", "vdW-DF2 single point (106 atoms): 157 s on 16 vCPUs (Intel Xeon).", "optB88-vdW relaxation (106 atoms): 500 s on 8 vCPUs (Intel Xeon).", "optB88-vdW single point (106 atoms): 83 s on 16 vCPUs (AMD EPYC)."]}